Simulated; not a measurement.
{"formula": "Y4PS3", "space_group": "Pm-3m", "property": "orbital make-up of the electronic states", "method": {"name": "r²SCAN, with Löwdin's projections of the states", "program": "our DFT code", "known_error": "In our tests on 61 crystals, our DFT code and VASP agreed within 0.05 eV on a centre and 1 point on a share nine times in ten, but another choice of orbitals often changes a share by 10 to 60% of itself, and typically moves a centre by 0.1 eV, or by 0.3 for an early metal's d and 0.7 for a metal's p."}, "notes": ["Our DFT code projects the states on free atoms' orbitals, made orthogonal by Löwdin's method, and our own script averages over energy, so counts and shares are approximate.", "A shell's centre is the mean energy of the middle 80% of its filled states, over all its element's atoms, and its marks are the means around their 10% and 90% points. Its count includes its share of the bonds, so a formally empty shell has one too.", "Energies are from the Fermi level, and states are counted down to −17 eV. A shell may have gaps between its marks, so its centre is a mean and needn't be a level. Weight in a distant band can pull a mark far out, and the centre too.", "Densities of states are of both spins, and are converged to about 5%, except beside narrow peaks and in dips. Those at the Fermi level are averaged over about 0.1 eV, so beside a steep edge they take in its tail.", "The rest of the states lies in shells that aren't named, such as most elements' outer s, or in no orbital, as between the atoms. Most metals' empty p shells aren't projected on, so their neighbours' counts and shares take in part of that weight.", "The d shell of Y is wide enough to take in part of the neighbours' states, so its weight in the filled states and at the Fermi level can be too high."], "structure": {"cell": {"a": 5.563}, "sites": [["Y", "1a", 0, 0, 0], ["Y", "3c", 0, 0.5, 0.5], ["P", "1b", 0.5, 0.5, 0.5], ["S", "3d", 0.5, 0, 0]], "relaxed_in": "r²SCAN", "starting_structure": "a calculated one from the Alexandria database"}, "values": {"filled_shells": {"Y 4d": {"electrons_per_atom": 2.1, "centre_eV": null, "lower_mark_eV": null, "upper_mark_eV": -0.4}, "P 3p": {"electrons_per_atom": 4.0, "centre_eV": -3.57, "lower_mark_eV": -4.7, "upper_mark_eV": -2.7}, "S 3p": {"electrons_per_atom": 4.7, "centre_eV": -5.49, "lower_mark_eV": -6.5, "upper_mark_eV": -4.5}}, "states_at_the_fermi_level_per_eV_per_atom": 0.38, "mean_states_per_eV_per_atom_in_ranges_from_the_fermi_level": {"−1.5 to 0 eV": 0.23, "−0.3 to 0 eV": 0.35, "0 to 0.3 eV": 0.42, "0 to 1.5 eV": 0.55}, "shares_at_the_fermi_level_percent": {"Y 4d": 82, "S 3p": 7, "P 3p": 3, "the rest": 8}, "states_at_the_fermi_level_per_eV_per_atom_of_its_element": {"Y 4d": 0.63, "P 3p": 0.1, "S 3p": 0.068}}, "ground_state": {"method": "r²SCAN", "program": "our DFT code", "energy_above_hull_meV_per_atom": 1, "magnetic_order": "none"}, "notes_on_the_results": {"notes": ["Part of Y 4d lies far down, among the s bands, which pull its lower mark down to −11.0 eV, and can pull its centre too, which comes out at −4.14 eV, so neither is given as a value.", "Within 1.5 eV of the Fermi level the density of states, per eV and atom and averaged over about 0.1 eV, is highest (0.77) at +1.40 eV. Within 1.5 eV of the Fermi level it is lowest (0.10) at the lower end of that range."]}, "run_times": {"this_property": ["Our DFT code, r²SCAN single point with density of states (8 atoms, 7×7×7 k-mesh, 12×12×12 k-mesh for the density of states): 14 s on 4 vCPUs (AMD EPYC)."]}}